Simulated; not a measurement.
{"formula": "Ba4Zr3TiO12", "space_group": "P4/mmm", "property": "surface energy and band edges", "of": {"face": "(1 0 1)", "terminations": ["half a plane of BaO, with TiO2 at 0.49 Å beneath it as cut", "half a plane of BaO, with ZrO2 at 0.51 Å, BaO at 1.03 Å and ZrO2 at 1.53 Å beneath it as cut"]}, "method": {"name": "r²SCAN on a slab, with HSE06 for the band edges that are marked so", "program": "dft", "known_error": "In our tests on ten faces, ionisation energies were on average 0.4 eV off in HSE06 and 0.8 in r²SCAN, and up to 1.1 and 1.7 too low (MgO), and seven faces' affinities 0.3 and 0.4 eV off on average, and up to 0.9 and 1.2; the surface energy is untested."}, "notes": ["The cut leaves half of one plane on each side, and a face that ends in a whole plane can have very different values.", "The slab's two sides differ, so its energy and stress are their means, and any pair of numbers is in the order of the terminations.", "The slab is bare and stoichiometric. A learned potential (PET-OMat) chose its cut and starting positions, from which r²SCAN relaxed it, with its middle held. A reconstruction may have been missed.", "The remaining notes are on the crystal's structure and ground state.", "The gap in r²SCAN is typically 20 to 30% too narrow, by our tests."], "caution": "Some of these results are doubtful; see the notes after them.", "structure": {"cell": {"a": 4.165, "c": 16.566}, "sites": [["Ba", "2g", 0, 0, 0.1278], ["Ba", "2g", 0, 0, 0.3831], ["Zr", "1c", 0.5, 0.5, 0], ["Zr", "2h", 0.5, 0.5, 0.2546], ["Ti", "1d", 0.5, 0.5, 0.5], ["O", "2e", 0, 0.5, 0.5], ["O", "2f", 0, 0.5, 0], ["O", "2h", 0.5, 0.5, 0.1276], ["O", "2h", 0.5, 0.5, 0.3836], ["O", "4i", 0, 0.5, 0.2544]], "relaxed_in": "r²SCAN", "starting_structure": "a calculated one from the Materials Project", "slab": {"atoms": 200, "thickness_A": 20.2, "surface_cell": {"a": 8.33, "b": 17.08, "gamma": 90.0}}}, "values": {"mean_surface_energy_J_per_m2": 1.13, "ionisation_energy_eV": [5.51, 4.63], "electron_affinity_eV": [3.27, 2.39], "ionisation_energy_hse06_eV": [6.19, 5.29], "electron_affinity_hse06_eV": [2.86, 1.96], "mean_tensile_surface_stress_averaged_over_directions_N_per_m": 0.5, "outer_atoms_move_out_from_slab_middle_A": [{"Ba": -0.14, "O": 0.07}, {"Ba": -0.17, "O": -0.32}]}, "ground_state": {"method": "r²SCAN", "program": "dft", "energy_above_hull_meV_per_atom": 12, "magnetic_order": "none"}, "notes_on_the_results": {"notes": ["Relaxing moves O atoms by up to 1.9 Å, so the values are of a face that has rearranged, and may no longer end as it was cut.", "Relaxed in a learned potential, the crystal itself gains a little by distorting, which may have lowered this surface energy by up to 0.07 J/m².", "The surface stress isn't converged with thickness: a thinner slab gives 0.8 N/m.", "The cut breaks 25.3 Ba–O (2.84 to 2.98 Å), 4.9 Zr–O (2.08 to 2.14 Å) and 2.1 Ti–O (1.93 to 2.08 Å) bonds per nm², for the two new faces together.", "Another cut of this face gives 1.27 J/m², as the mean of its two sides.", "Another cut of this face gives 1.19 J/m², as the mean of its two sides."]}, "run_times": {"this_property": ["The learned potential PET-OMat, first guess at the structure, which DFT may not use (20 atoms): 13 s on 4 vCPUs (AMD EPYC).", "The learned potential PET-OMat, screening and relaxations of candidate slabs, 3 runs (at most 128 atoms): from 47 s (1 face) to 5.6 min (14 faces) on 16 vCPUs, summing to 8.8 min.", "r²SCAN single point, 9 runs: from 9 s (20 atoms, 9 k-points, cell with vacuum) to 44 s (60 atoms, 3 k-points, cell with vacuum) on 4 vCPUs (AMD EPYC), summing to 3.5 min.", "r²SCAN single point, 15 runs: from 14 s (40 atoms, 36 k-points) to 4.8 min (200 atoms, 6 k-points, cell with vacuum) on 16 vCPUs, summing to 30 min.", "r²SCAN relaxation in a fixed cell (20 atoms, 16 k-points, cell with vacuum, 5 steps): 24 s on 4 vCPUs (AMD EPYC).", "r²SCAN relaxation in a fixed cell, 9 runs (cell with vacuum): from 25 s (60 atoms, 4 k-points, 5 steps) to 4.0 min (200 atoms, 2 k-points, 9 steps) on 16 vCPUs (AMD EPYC), summing to 14 min.", "r²SCAN single point with band energies, 5 runs (cell with vacuum): from 29 s (40 atoms, 25 k-points, bands at 23 k-points) to 13 min (200 atoms, 6 k-points, bands at 17 k-points) on 16 vCPUs (AMD EPYC), summing to 31 min.", "r²SCAN single point with band energies (20 atoms, 36 k-points, bands at 1 k-point): 10 s on 4 vCPUs (AMD EPYC).", "HSE06 single point with band energies (20 atoms, 36 k-points, bands at 2 k-points): 28 s on 16 vCPUs (AMD EPYC).", "HSE06 single point, 3 runs (cell with vacuum): from 68 s (20 atoms, 9 k-points) to 16 min (60 atoms, 3 k-points) on 16 vCPUs (AMD EPYC), summing to 28 min.", "HSE06 single point, 2 runs (120 atoms, 2 k-points, cell with vacuum): 35 to 45 min each on 32 vCPUs (Intel Xeon).", "Together these used 73 vCPU-hours.", "These runs were for 5 cuts of its faces together."]}}